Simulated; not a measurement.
{"material": "Pm-3m BaNbO₃(100) on P6₃/mmc Re(10-10)", "family": "joints between two conductors", "design": {"substrate": "Re", "film": "BaNbO3", "fit": 1}, "method": "One abrupt interface between two stoichiometric slabs in vacuum, at 0 K, with the film strained to the substrate. Indices are on the axes of each space group's standard setting. Each crystal was relaxed beforehand in r²SCAN+rVV10 in VASP. The learned potential PET-MAD ranked its faces and endings, and with D3 chose the arrangement, and but for magnetic metals and some other magnets set the film's thinning and inner displacements and each slab's far face, which DFT holds as they are. r²SCAN+rVV10 in our DFT code (PAW, 480 eV, dipole correction) relaxed up to 6 Å on each side of the interface, and the same atoms of each slab alone, for up to three pairs of endings. The values are those of the pair with the highest work of separation less the cost of its two cuts, which is the potential's less what the bare slabs gain in DFT.", "check_against_measurements": {"summary": "The works were compared with published values for 30 pairs. The 6 pairs of solid elements, whose values rest on estimated surface energies, were 0.27 J/m² off (root mean square), but the 24 of a metal on a carbide, nitride or boride, mostly measured as liquid drops and then raised by 28% (the median by which the solid metals' calculated surface energies exceed their liquids' measured surface tensions), were 1.3 J/m² too high on average, and their differences hardly beat predicting none (1.15 against 1.26 J/m²). The work functions of 41 faces, nearly all of elements, were 0.31 eV off, and 0.11 eV too low on average. Works between other compounds, and the distance, are unchecked. About a fifth of the library was added after this comparison: most of its magnets, ordered alloys and semimetals, every crystal of over 24 atoms, and those with Pr, Nd or a noble gas.", "properties": {"work of separation": {"bar": "missed, with an error in a change of 1.18 J/m², against a bar of 0.45 and 1.44 for predicting no change", "least_change_taken_as_resolved": "1.45 J/m²"}, "contact potential": {"bar": "missed, with an error in a change of 0.41 eV, against a bar of 0.30 and 0.82 for predicting no change", "least_change_taken_as_resolved": "0.45 eV"}}}, "warnings": ["BaNbO₃ is taken to have no magnetic order, and so has no spin here, whether or not r²SCAN would give it a moment.", "Nothing tests how far the two crystals would react in time, or whether this interface could be grown. Other faces, endings or oxygen contents can give very different values."], "substrate": {"formula": "Re", "space_group": "P6_3/mmc", "lattice_lengths_A": [2.751, 2.751, 4.448], "face": "(10-10)", "cells_in_the_ending": 1, "outer_planes_before_relaxing": "Re, Re at 0.8 Å, Re at 2.4 Å", "bare_work_function_eV": 4.84}, "film": {"formula": "BaNbO3", "space_group": "Pm-3m", "lattice_lengths_A": [4.087, 4.087, 4.087], "face": "(100)", "cells_in_the_ending": 1, "outer_planes_before_relaxing": "NbO₂, BaO at 2.0 Å", "on_the_relaxed_bare_face": "each element's outermost atom lies at a depth of 0.0 Å for O, 0.1 Å for Nb and 2.0 Å for Ba", "note": "The lattice lengths are the unstrained crystal's, and the bare levels the strained film's.", "bare_work_function_eV": 2.38}, "fit": "3 cells of BaNbO₃(100) on 4 of Re(10-10), with [011] along [1-210], in 48.9 Å² and 85 atoms; the film is strained by +2.6% and −4.8% in the plane and +0.9% along its normal", "values": {"work_of_separation_J_per_m2": 3.27, "shortest_distance_across_A": 2.14, "contact_potential_eV": -2.46}, "standard_errors": {}, "definitions": {"work_of_separation_J_per_m2": "The energy to part the interface into two relaxed slabs, with the film still strained.", "shortest_distance_across_A": "The shortest distance between an atom of the substrate and one of the film.", "contact_potential_eV": "The film's work function less the substrate's, on the bare faces that join."}, "search": ["the learned potential PET-MAD, with D3's dispersion, relaxed 32 placings of 2 pairs of endings, and has a work of separation of 3.49 J/m² for this one", "Re ends, before relaxing and in one cell of its face, in Re, Re at 0.8 Å, Re at 2.4 Å", "BaNbO₃ ends, before relaxing and in one cell of its face, in NbO₂, BaO at 2.0 Å"], "other_endings": [], "bonding": "shortest distance across 2.14 Å (O–Re, the film's atom first); contacts within 1.17 times their covalent radii and 0.7 Å of both atoms' shortest: O–Re 8.2 per nm² at 2.14–2.15 Å, Nb–Re 14.3 per nm² at 2.51–3.16 Å", "structure": {"cell_A": [[-5.502, 0.0, 0.0], [-2.751, -8.896, 0.0], [0.0, 0.0, 35.84]], "symbols": "Re Re Re Re Re Re Re Re Re Re Re Re Re Re Re Re Re Re Re Re Re Re Re Re Re Re Re Re Re Re Re Re Re Re Re Re Re Re Re Re Ba O Nb O O Ba O Nb O O Ba O Nb O O Ba O Nb O O Ba O Nb O O Ba O Nb O O Ba O Nb O O Ba O Nb O O Ba O Nb O O", "substrate_atoms": 40, "positions_from_the_learned_potential_A": [[-2.75, -1.12, 6.6], [-4.13, -3.34, 7.24], [-4.13, -1.12, 8.82], [-5.5, -3.34, 9.63], [-2.75, -1.11, 11.24], [-4.13, -3.32, 12.02], [-4.12, -1.11, 13.66], [-5.5, -3.34, 14.39], [-2.75, -1.1, 16.06], [-4.13, -3.33, 16.77], [-5.5, -1.12, 6.6], [-1.38, -3.34, 7.24], [-1.38, -1.12, 8.82], [-2.75, -3.34, 9.63], [-5.5, -1.11, 11.24], [-1.37, -3.32, 12.02], [-1.37, -1.11, 13.66], [-2.75, -3.32, 14.45], [-5.5, -1.12, 16.06], [-1.36, -3.34, 16.78], [-2.75, -5.56, 6.6], [-4.13, -7.79, 7.24], [-4.13, -5.56, 8.82], [-5.5, -7.79, 9.63], [-2.75, -5.56, 11.24], [-4.12, -7.8, 12.02], [-4.11, -5.56, 13.58], [-5.5, -7.78, 14.39], [-2.75, -5.56, 15.89], [-4.14, -7.79, 16.78], [-5.5, -5.56, 6.6], [-6.88, -7.79, 7.24], [-6.88, -5.56, 8.82], [-2.75, -7.79, 9.63], [-5.5, -5.56, 11.24], [-6.88, -7.8, 12.02], [-6.89, -5.56, 13.58], [-2.75, -7.8, 14.45], [-5.5, -5.56, 15.86], [-6.86, -7.79, 16.78], [-5.5, -2.59, 29.18], [-2.75, -2.6, 29.24], [-2.75, -2.6, 27.21], [-1.37, -1.12, 27.21], [-1.37, -4.08, 27.21], [-5.5, -2.6, 25.11], [-2.75, -2.6, 25.14], [-2.75, -2.61, 23.03], [-1.37, -1.12, 23.05], [-1.37, -4.08, 23.15], [-5.5, -2.72, 20.92], [-2.75, -2.8, 21.09], [-2.75, -2.45, 18.82], [-1.37, -1.11, 19.38], [-1.36, -4.05, 18.8], [-2.74, -5.56, 29.18], [-5.5, -5.57, 29.24], [-5.5, -5.56, 27.21], [-4.12, -4.08, 27.21], [-4.12, -7.04, 27.21], [-2.75, -5.56, 25.11], [-5.5, -5.56, 25.14], [-5.5, -5.56, 23.05], [-4.13, -4.09, 23.15], [-4.13, -7.04, 23.15], [-2.75, -5.56, 20.7], [-5.5, -5.56, 21.13], [-5.5, -5.56, 18.36], [-4.15, -4.04, 18.8], [-4.15, -7.07, 18.79], [-5.5, -8.52, 29.18], [-2.75, -8.53, 29.24], [-2.75, -8.53, 27.21], [-6.87, -7.05, 27.21], [-4.12, -1.11, 27.21], [-5.5, -8.53, 25.11], [-2.75, -8.53, 25.14], [-2.75, -8.51, 23.03], [-6.87, -7.04, 23.15], [-4.12, -1.11, 23.05], [-5.5, -8.4, 20.92], [-2.75, -8.32, 21.1], [-2.75, -8.68, 18.82], [-6.86, -7.07, 18.79], [-4.13, -1.11, 19.38]], "relaxed_positions_A": [[-2.75, -1.12, 6.6], [-4.13, -3.34, 7.24], [-4.13, -1.12, 8.82], [-5.5, -3.34, 9.63], [-2.75, -1.11, 11.24], [-4.12, -3.33, 12.03], [-4.13, -1.11, 13.65], [-5.5, -3.34, 14.38], [-2.75, -1.02, 16.03], [-4.13, -3.35, 16.77], [-5.5, -1.12, 6.6], [-1.38, -3.34, 7.24], [-1.38, -1.12, 8.82], [-2.75, -3.34, 9.63], [-5.5, -1.11, 11.24], [-1.37, -3.32, 12.03], [-1.38, -1.11, 13.65], [-2.75, -3.32, 14.47], [-5.5, -1.2, 16.03], [-1.37, -3.35, 16.78], [-2.75, -5.56, 6.6], [-4.13, -7.79, 7.24], [-4.13, -5.56, 8.82], [-5.5, -7.79, 9.63], [-2.75, -5.56, 11.24], [-4.13, -7.8, 12.03], [-4.11, -5.56, 13.59], [-5.5, -7.78, 14.38], [-2.75, -5.56, 15.92], [-4.13, -7.77, 16.78], [-5.5, -5.56, 6.6], [-6.88, -7.79, 7.24], [-6.88, -5.56, 8.82], [-2.75, -7.79, 9.63], [-5.5, -5.56, 11.24], [-6.88, -7.8, 12.03], [-6.89, -5.56, 13.59], [-2.75, -7.8, 14.47], [-5.5, -5.56, 15.9], [-6.87, -7.77, 16.77], [-5.5, -2.59, 29.2], [-2.75, -2.6, 29.25], [-2.75, -2.59, 27.22], [-1.38, -1.11, 27.22], [-1.37, -4.08, 27.22], [-5.5, -2.6, 25.13], [-2.75, -2.59, 25.15], [-2.75, -2.61, 23.04], [-1.38, -1.11, 23.06], [-1.37, -4.08, 23.17], [-5.5, -2.73, 20.95], [-2.75, -2.81, 21.1], [-2.75, -2.44, 18.86], [-1.38, -1.11, 19.41], [-1.36, -4.05, 18.8], [-2.75, -5.55, 29.2], [-5.5, -5.56, 29.25], [-5.5, -5.56, 27.22], [-4.13, -4.08, 27.22], [-4.13, -7.04, 27.22], [-2.75, -5.56, 25.13], [-5.5, -5.56, 25.15], [-5.5, -5.56, 23.07], [-4.13, -4.09, 23.16], [-4.13, -7.04, 23.17], [-2.75, -5.56, 20.75], [-5.5, -5.56, 21.15], [-5.5, -5.56, 18.41], [-4.14, -4.05, 18.8], [-4.14, -7.07, 18.8], [-5.5, -8.52, 29.2], [-2.75, -8.53, 29.25], [-2.75, -8.52, 27.22], [-6.88, -7.04, 27.22], [-4.13, -1.11, 27.22], [-5.5, -8.53, 25.13], [-2.75, -8.53, 25.15], [-2.75, -8.51, 23.04], [-6.87, -7.04, 23.16], [-4.13, -1.11, 23.06], [-5.5, -8.39, 20.95], [-2.75, -8.31, 21.1], [-2.75, -8.68, 18.86], [-6.86, -7.07, 18.8], [-4.13, -1.11, 19.41]], "largest_force_eV_per_A": 0.015}, "run_times": ["structure search with the learned potential PET-MAD and D3 (85 atoms): 111 s on 16 vCPUs (Intel Xeon).", "r²SCAN+rVV10 relaxation of a slab in our DFT code, 2 runs (45 to 85 atoms): 187 to 2,117 s each on 16 vCPUs (Intel Xeon).", "r²SCAN+rVV10 single point of a slab in our DFT code, 2 runs (45 to 85 atoms): 183 to 628 s each on 16 vCPUs (Intel Xeon).", "r²SCAN+rVV10 relaxation of a slab in our DFT code (40 atoms): 43 s on 16 vCPUs (AMD EPYC).", "r²SCAN+rVV10 single point of a slab in our DFT code (40 atoms): 31 s on 16 vCPUs (AMD EPYC)."]}